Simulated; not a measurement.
{"formula": "HfGa12", "space_group": "Im-3", "property": "optical response and colour of a metal", "method": {"name": "r²SCAN", "program": "dft", "known_error": "In our tests on 21 metals, its reflectance near 633 nm missed the measured one by 4 percentage points in the median, but by 19 to 28 in copper, TiN and AuAl₂, and in an earlier test by 38 in VN."}, "notes": ["The spectrum is that of independent particles, without local fields or spin–orbit coupling. The free electrons' damping isn't calculated, but taken as 0.1 eV. The transitions between bands are smeared by 0.1 eV, and their lifetimes, which would smooth peaks and dips, are left out.", "A reflectance is a flat surface's at normal incidence, and the colour is that of its mirror reflection in daylight. They and ε are means over polarisations. The film is free-standing and has that mean ε, and the sunlight is AM1.5G. The sphere is far smaller than the wavelength, and a value for a range is a mean over photon energy.", "The lowest plasmon is taken as the first energy at which ε₁ rises through zero with an ε₂ under 2, or under 5 if that zero is sharp. The strongest peak of energy loss can lie far higher. Over 8 eV ε₁ often grazes zero, so the plasmon can be many eV wide, and another zero could have counted. Its energy hasn't been tested against measurement."], "structure": {"cell": {"a": 7.726}, "sites": [["Hf", "2a", 0, 0, 0], ["Ga", "24g", 0, 0.1915, 0.3155]], "relaxed_in": "r²SCAN", "starting_structure": "a calculated one from the Open Quantum Materials Database"}, "values": {"unscreened_plasma_energy_of_free_electrons_eV": 5.69, "lowest_plasmon_eV": 14.13, "interband_onset_eV": null, "reflectance_percent": {"450 nm": 80, "550 nm": 80, "633 nm": 81, "650 nm": 81}, "permittivity_at_633_nm": {"ε1": -37, "ε2": 39}, "interband_ε2": {"0.5 eV": 148, "0.75 eV": 115, "1 eV": 117, "1.25 eV": 98, "1.5 eV": 72, "2 eV": 36, "3 eV": 14, "5 eV": 4.4}, "plasmonic_quality_−ε1/ε2_at_633_nm": 0.97, "colour_CIELAB": {"L*": 92, "a*": 0, "b*": 0, "C*": 0}, "sunlight_absorbed_by_an_opaque_piece_percent": 19, "daylight_through_a_10_nm_film_percent": 8, "absorption_of_a_small_sphere_in_water_um2_per_um3": {"400 to 700 nm": 5.5, "700 to 1350 nm": 1.4}, "mean_interband_ε2_from_800_to_2500_nm": 107}, "ground_state": {"method": "r²SCAN", "program": "dft", "energy_above_hull_meV_per_atom": 101, "magnetic_order": "none"}, "notes_on_the_results": {"notes": ["With the transitions between bands, the lowest plasmon lies at 14.13 eV, where the mean ε₁ rises through zero and ε₂, with the free electrons' part, is 0.13.", "The mean ε₂ of the transitions between bands is already over 1 at 0.3 eV, the lowest energy that is looked at, so no onset is given. A clear window, in which it stays under 1 just above the plasmon, is looked for only where the plasmon lies under 5 eV.", "The absorption of a small sphere of it in water has no strong, clear peak between 0.5 and 5 eV, but rises to 49 μm² per μm³ by 5 eV. The sphere's plasmon needs ε₁ near −3.5 and a small ε₂."]}, "run_times": {"this_property": ["r²SCAN single point with independent-particle optics (13 atoms, 256 k-points, 165 bands, k·p interpolation between the k-points): 58 s on 4 vCPUs (AMD EPYC)."]}}